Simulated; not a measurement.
{"formula": "Fr2NaAlSb2", "space_group": "Ibam", "property": "relaxed structure and formation energy", "method": {"name": "r²SCAN+rVV10", "program": "dft", "known_error": "On compounds with a large volume per atom in our tests, it missed measured formation enthalpies by 0.06 eV per atom and volumes by 1.7% on average."}, "notes": ["A learned potential took the relaxation's first steps, and DFT finished it. No distortion of lower symmetry was looked for, except any that an order of spins or orbitals brings, so the crystal may be unstable against one.", "The values with spin–orbit coupling rest on a further run, with no atom moved. All the others leave it out.", "The hull is built from a list of measured and predicted phases of these elements, in the same method. Most of those were relaxed by a learned potential and then loosely by DFT, which in a few left the potential's cell as it was.", "Our list of phases has no other structure of this formula, so none was compared.", "Nearly all the compounds of Fr from which the hull is built are copies of like elements' compounds, so a missing competing phase is likelier than usual.", "Francium has no stable isotope, so this crystal is radioactive.", "The gap in r²SCAN+rVV10 is typically 20 to 30% too narrow, by our tests.", "With spin–orbit coupling a gap in r²SCAN+rVV10 is usually too narrow, so it needn't be nearer the real one than the gap without."], "structure": {"cell": {"a": 7.324, "b": 17.28, "c": 7.105}, "sites": [["Fr", "8j", 0.2259, 0.1744, 0], ["Na", "4a", 0, 0, 0.25], ["Al", "4b", 0.5, 0, 0.25], ["Sb", "8j", 0.2039, 0.4143, 0]], "relaxed_in": "r²SCAN+rVV10", "before_relaxation": {"source": "a guess, made by putting other elements into another crystal's structure, with its cell estimated from like compounds, by learned potentials and a fit to DFT's volumes", "space_group": "Ibam", "cell": {"a": 7.454, "b": 17.205, "c": 7.247}, "sites": [["Fr", "8j", 0.2294, 0.1714, 0], ["Na", "4a", 0, 0, 0.25], ["Al", "4b", 0.5, 0, 0.25], ["Sb", "8j", 0.2032, 0.4133, 0]]}}, "values": {"formation_energy_eV_per_atom": -0.605, "energy_above_hull_meV_per_atom": 0, "band_gap_eV": 1.4, "gap_is_direct": false, "least_direct_gap_eV": 1.5, "density_g_per_cm3": 5.46, "volume_Å3_per_atom": 37.47, "magnetic_order": "none", "formation_energy_with_spin_orbit_eV_per_atom": -0.609, "band_gap_with_spin_orbit_eV": 1.27, "least_direct_gap_with_spin_orbit_eV": 1.37, "dimensions_of_bonding": 3, "is_polar": false, "nearest_neighbours_Å": {"Al–Sb": 2.75, "Na–Sb": 3.17, "Fr–Sb": 3.82}, "neighbours": {"Fr": "6 Sb at 3.82 to 4.52 Å, 2 Na at 3.87 Å, 2 Al at 4.03 Å and 6 Fr (2 at 4.42, 2 at 4.50 and 2 at 4.86 Å)", "Na": "4 Sb at 3.17 Å, 2 Na at 3.55 Å, 2 Al at 3.66 Å and 4 Fr at 3.87 Å", "Al": "4 Sb at 2.75 Å, 2 Al at 3.55 Å, 2 Na at 3.66 Å and 4 Fr at 4.03 Å", "Sb": "2 Al at 2.75 Å (80° apart), 2 Na at 3.17 Å and 5 Fr at 3.82 to 4.15 Å [1 more Fr at 4.52 Å]"}, "lowest_mixture_of_other_formulas": [{"formula": "Fr3AlSb2", "space_group": "Ibam", "share_of_atoms": 0.571, "formation_energy_eV_per_atom": -0.523, "structure_is_by_analogy": true}, {"formula": "Na7Al2Sb5", "space_group": "P2_1/m", "share_of_atoms": 0.333, "formation_energy_eV_per_atom": -0.508, "structure_is_from": "the Materials Project"}, {"formula": "Fr6AlSb3", "space_group": "P2_1/m", "share_of_atoms": 0.079, "formation_energy_eV_per_atom": -0.564, "structure_is_by_analogy": true}, {"formula": "Al", "share_of_atoms": 0.016}], "energy_above_that_mixture_meV_per_atom": -92}, "notes_on_the_results": {"notes": ["The formation energy is relative to bcc Fr (a calculated form, as the solid has never been made), bcc Na, fcc Al and rhombohedral Sb.", "The relaxed crystal is itself among the listed phases, one built by analogy with a form of Cs₂NaAlSb₂.", "No moments survive from a start with parallel spins.", "The band gap is indirect, from a point near k = (0.33, 0, 0) to a point near k = (0.39, 0.08, 0.37). The least direct gap lies at a point near k = (0.33, 0, 0.33). Here k is in the reciprocal axes of the conventional cell."]}, "run_times": {"relaxation_and_ground_state": ["The learned potential PET-MAD, first guess at the structure, which DFT may not use (12 atoms): 13 s on 4 vCPUs (Intel Xeon).", "r²SCAN+rVV10 single point, 2 runs (12 atoms): 28 s (16 k-points) and 1.9 min (24 k-points, spin-polarised) on 4 vCPUs (AMD EPYC).", "r²SCAN+rVV10 relaxation, 2 runs (12 atoms): 38 s (96 k-points, 2 steps) and 1.8 min (24 k-points, 8 steps) on 16 vCPUs (Intel Xeon).", "r²SCAN+rVV10 single point with band energies, 2 runs (12 atoms, 24 k-points): 9 s (bands at 29 k-points) and 20 s (bands at 46 k-points) on 16 vCPUs.", "r²SCAN+rVV10+SOC single point with band energies, 2 runs (12 atoms, 16 k-points): 1.8 min (bands at 12 k-points) and 13 min (with a search for the band edges over many further k-points) on 16 vCPUs (Intel Xeon).", "Together these used 4.8 vCPU-hours."]}}